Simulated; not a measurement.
{"formula": "Ta6VW", "space_group": "I4/mmm", "property": "magnetic ground state among collinear orders", "method": {"name": "r²SCAN", "program": "dft", "known_error": "On metals of V to Ni other than oxides and halides in our tests, it told rightly whether a magnet has a net moment or is an antiferromagnet in 82 of 96, made strong magnets' net moments 14% too large on average, and gave moments to 13 of 22 that have no magnetic order. Its competing phases and elements may have used any of our builds. Put on one zero, their energies agreed within 0.13 meV per atom in nine of ten, but about one magnetic run in fifty ended in another state."}, "notes": ["The moments are spins alone, and a site's is that within a sphere whose radius is about 0.4 of its atom's shortest bond.", "A label such as Ta1 counts that element's sites, in the structure's order.", "The values with spin–orbit coupling rest on a further run, with no atom moved and the spins started along c. All the others leave it out.", "Plain r²SCAN's moments in the antiferromagnetic metals that we tested were about right where the measured ones are large, but 1 to 2 μB too high where those are about 2 μB or less. Plain r²SCAN also gives moments, small or large, to many metals that have no magnetic order."], "caution": "Some of these results are doubtful; see the notes after them.", "structure": {"cell": {"a": 4.587, "c": 13.167}, "sites": [["Ta", "4e", 0, 0, 0.2497], ["Ta", "8g", 0, 0.5, 0.1203], ["V", "2a", 0, 0, 0], ["W", "2b", 0, 0, 0.5]], "relaxed_in": "r²SCAN", "starting_structure": "a calculated one from the Alexandria database"}, "values": {"magnetic_order": "antiferromagnetic", "kind_of_order_is_decided_in_this_method": true, "net_moment_μB_per_formula_unit": 0.0, "site_moments_μB": {"Ta1": [0.05, -0.05], "Ta2": [0.04, -0.04, 0.0], "V": [1.51, -1.51]}, "with_spin_orbit": {"sizes_of_spin_moments_μB": {"V": 1.51}}, "without_it_on_the_same_k_points": {"sizes_of_spin_moments_μB": {"V": 1.51}}, "list_of_orders": [{"order": "the ground state's order (spins opposed in half of the V–V pairs at 4.60 Å and half at 7.32 Å)", "energy_meV_per_magnetic_atom": -36}, {"order": "parallel spins", "energy_meV_per_magnetic_atom": 0}, {"order": "spins opposed in none of the V–V pairs at 4.60 Å and all at 7.32 Å", "energy_meV_per_magnetic_atom": 13.0}, {"order": "spins opposed in all of the V–V pairs at 4.60 Å and half at 7.32 Å", "energy_meV_per_magnetic_atom": 43}]}, "ground_state": {"method": "r²SCAN", "program": "dft", "energy_above_hull_meV_per_atom": 37}, "notes_on_the_results": {"notes": ["By their coarse meshes of k-points, the list's energies can be several meV off.", "Spins are opposed in half of the V–V pairs at 4.59 Å and in all at 6.49 Å. The spins form alternating (101) layers, 4.3 Å apart.", "This is the lowest state found from five collinear starts. The list's distances and energies, per V, are from rougher runs with fewer k-points, on the structure relaxed from parallel spins. With the two compared states relaxed and with the full k-points, this state lies 50 meV per V below parallel spins. The list leaves out the state without moments, which lies at +78."]}}